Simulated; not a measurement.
{"formula": "Mg4Pd2Au3", "space_group": "C2/m", "property": "plasma frequency and Fermi velocity", "method": {"name": "r²SCAN", "program": "The DFT code and BoltzTraP2 26.3.1", "known_error": "In our tests on 28 metals, its plasma frequencies missed the measured ones by 13% in the median and were mostly too high, most of all in the magnets Fe and FeSn, at 1.7 and 2.6 times the measured."}, "notes": ["BoltzTraP2 interpolated the bands from 2984 irreducible k-points. The sums over the Fermi surface are at 300 K, without spin–orbit coupling. The plasma frequency is Drude's, unscreened. All electrons are taken to have one mean free path λ, which isn't calculated. Correlations that make electrons heavier are left out."], "values": {"plasma_frequency_eV": 6.42, "rms_fermi_velocity_1e5_m_per_s": 10.3, "resistivity_times_mean_free_path_1e-16_ohm_m2": 12.7, "lowest_plasma_frequency_eV": 5.89, "highest_plasma_frequency_eV": 7.06, "resistivity_times_mean_free_path_along_best_axis_1e-16_ohm_m2": 10.7, "resistivity_times_mean_free_path_along_worst_axis_1e-16_ohm_m2": 14.4}, "structure": {"cell": {"a": 8.633, "b": 4.119, "c": 8.598, "beta": 101.67}, "sites": [["Mg", "4i", 0.0182, 0, 0.3328], ["Mg", "4i", 0.3368, 0, 0.1108], ["Pd", "4i", 0.3259, 0, 0.786], ["Au", "2a", 0, 0, 0], ["Au", "4i", 0.3378, 0, 0.4325]], "relaxed_in": "r²SCAN", "starting_structure": "a calculated one from the Alexandria database"}, "ground_state": {"method": "r²SCAN", "program": "dft", "energy_above_hull_meV_per_atom": 26, "magnetic_order": "none"}, "notes_on_the_results": {"notes": ["The plasma frequency is 7.06 eV at 11° from a, 6.26 along b and 5.89 at 11° from the normal to the ab plane, with a root mean square of 6.42. On their own k-mesh, these sums have 0.25 states per eV and atom at the Fermi level.", "The resistivity times λ is 10.7 × 10⁻¹⁶ Ω m² at 9° from a, 13.6 along b and 14.4 at 9° from the normal to the ab plane, with a harmonic mean of 12.7."]}, "run_times": {"this_property": ["r²SCAN single point with band energies, 9 runs (9 atoms, 300 k-points): from 10 s (bands at 148 k-points) to 19 s (bands at 1,024 k-points) on 16 vCPUs (AMD EPYC), summing to 2.3 min.", "BoltzTraP2, band interpolation and Boltzmann transport, 4 runs (9 atoms, 5 bands): from 14 s (1,024 irreducible k-points) to 64 s (2,984 irreducible k-points) on 4 vCPUs (AMD EPYC), summing to 1.9 min.", "Together these used 45 vCPU-minutes."]}}